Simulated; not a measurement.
{"formula": "TiCr2", "space_group": "P6_3/mmc", "property": "Bader charges", "method": {"name": "r²SCAN, with Bader's analysis of the density", "program": "our DFT code", "known_error": "In our tests on over 100 crystals, our DFT code's and VASP's mean charges of an element differed by 0.01 e in the median, and by about 0.3 e at most, in perchlorates, where our DFT code's match a calculation with all the electrons."}, "notes": ["Sites are numbered by element in the order of the structure's list, and are given only where an element's atoms differ by 0.05 e or more.", "A Bader charge is not an oxidation state: in a salt it's usually smaller, and in an alloy it also counts how the atoms share the space.", "Our own script averages the atoms' charges, and gives any maximum of the density on a bond between two like atoms of a non-metal or metalloid to those atoms.", "Electrons between the atoms, as in an electride, count as an atom's unless the density has a maximum there.", "The remaining notes are on the crystal's structure and ground state.", "A real form can lie above another if it is made at high pressure or temperature. DFT can also misrank two forms, as r²SCAN puts rutile above anatase, and hcp Co above bcc.", "r²SCAN puts the magnetic metals Cr, Fe and Co too low in energy beside many of their compounds, so one that has been made can seem unstable, most of all where that element is among its competing phases."], "caution": "The crystal's structure or ground state is in some doubt; see the notes after the results.", "structure": {"cell": {"a": 4.856, "c": 7.784}, "sites": [["Ti", "4f", "1/3", "2/3", 0.0604], ["Cr", "2a", 0, 0, 0], ["Cr", "6h", 0.8301, 0.6602, 0.25]], "relaxed_in": "r²SCAN", "starting_structure": "a measured one from the Crystallography Open Database"}, "values": {"mean_charges_e": {"Ti": 1.27, "Cr": -0.64}, "charges_of_unlike_sites_e": {"Cr1": -0.68, "Cr2": -0.62}, "mean_basin_volumes_Å3": {"Ti": 10.4, "Cr": 14.7}}, "ground_state": {"method": "r²SCAN", "program": "our DFT code", "energy_above_hull_meV_per_atom": 103, "magnetic_order": "none"}, "notes_on_the_results": {"notes": ["The remaining notes are on the crystal's structure and ground state.", "Its volume ends 6% smaller than in the measured structure from which it began, which is beyond the usual error.", "Another structure of this formula, one from the Materials Project in space group Fd-3m, lies 21 meV per atom below the crystal."]}, "run_times": {"this_property": ["Our DFT code, r²SCAN single point with Bader charges (12 atoms, 700 k-points): 38 s on 4 vCPUs (AMD EPYC)."]}}